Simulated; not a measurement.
{"formula": "Ca4NiO6", "space_group": "R-3c", "property": "spin–orbit splittings at the band edges", "method": {"name": "r²SCAN with spin–orbit coupling", "program": "dft", "known_error": "In our tests on 11 semiconductors with no atom heavier than tellurium, r²SCAN's split-off energies were typically 5% under the measured ones (in Carrier and Wei, arXiv:cond-mat/0403409), while its gaps are usually too narrow, and its spin splittings have had only one test against measurement (Sakano et al., arXiv:1205.3005)."}, "notes": ["The bands, and so the gap, were made self-consistent with spin–orbit coupling, with no atom moved.", "The crystal has an inversion, which with time reversal keeps every level twofold, so no band's spins are split.", "Coordinates of k are in the reciprocal axes of the conventional cell.", "The remaining notes are on the crystal's structure and ground state.", "In a compound of low-spin Fe, Co or Ni without moments, the gap in r²SCAN+U can be too wide as well as too narrow."], "structure": {"cell": {"a": 9.093, "c": 11.076}, "sites": [["Ca", "6a", 0, 0, 0.25], ["Ca", "18e", 0.3714, 0, 0.25], ["Ni", "6b", 0, 0, 0], ["O", "36f", 0.0296, 0.1847, 0.4005]], "relaxed_in": "r²SCAN+U (U = 2.4 eV on Ni)", "starting_structure": "a guess, made by putting other elements into another crystal's structure, and relaxing or resizing it with learned potentials"}, "values": {"r²SCAN_gap_without_the_coupling_eV": 1.78, "r²SCAN_gap_with_the_coupling_eV": 1.78, "valence_top_at": "zone-boundary point k = (0.5, 0.5, 0)", "conduction_bottom_at": "Γ", "valence_spin_splitting_meV": 0, "valence_spin_splitting_coefficient_α_eV_Å": 0, "conduction_spin_splitting_meV": 0, "conduction_spin_splitting_coefficient_α_eV_Å": 0}, "ground_state": {"method": "r²SCAN+U", "program": "dft", "energy_above_hull_meV_per_atom": 4, "magnetic_order": "none"}, "notes_on_the_results": {"notes": ["Without the coupling, neither edge is a threefold level that lies clear of the other bands, so no split-off energy is given."]}, "run_times": {"this_property": ["r²SCAN single point, 2 runs (22 atoms): 7 s (32 k-points) and 12 s (128 k-points) on 4 vCPUs (AMD EPYC).", "r²SCAN single point with band energies, 2 runs (22 atoms, 32 k-points): 13 s (bands at 10 k-points) and 19 s (bands at 35 k-points) on 4 vCPUs (AMD EPYC).", "r²SCAN+SOC single point with band energies (22 atoms, 32 k-points, with a search for the band edges): 2.0 min on 16 vCPUs (AMD EPYC).", "Together these used 36 vCPU-minutes."]}}